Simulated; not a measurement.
{"material": "amorphous SiO₂/largely crystalline HfO₂ with an oxide layer of 75% Th and 25% Sr", "family": "dipole layers between amorphous silica and largely crystalline hafnia", "design": {"dopant": "Sr", "codopant": "Th", "share": 75}, "added_cations_1e14_per_cm2": {"Sr": 1.81, "Th": 5.44}, "method": "Learned potentials made this structure. NEP89 quenched the two films, and PET-MAD relaxed them, and then, with every mass set to 25 u, melted the middle of the stack at 5000 K, held it at 3200 K for 4.5 ps, cooled it to 1400 K in 9 ps and then to 100 K, and relaxed it. r²SCAN at 500 eV (PAW, Γ point, dipole correction) then relaxed it for up to 12 steps, towards 0.12 eV/Å. Atoms tagged 0 stayed where the potentials put them, and those tagged 2 moved as one body. The undoped stacks' and crystalline oxides' values were calculated beforehand in the DFT code, with the same PAW files. A threshold shift is the vacuum step of a blank, which is the same stack with a layer of HfO₂, less this stack's.", "check_against_measurements": "This method missed its check: for six elements, differences between mean shifts were 0.32 V off, where 0.25 was allowed and predicting no change gives 0.44. That supports a large change's direction, and not its size. The other quantities are unchecked. Measured with Sr alone, in other stacks: the most negative of five caps of unknown dose (Kirsch et al., Applied Physics Letters, 2008), whose shifts were 0.25 to 0.6 V in size (Sivasubramani et al., VLSI Symposium 2007). No measured shift was compared for Th.", "limits": "There is no silicon channel, gate metal or fixed charge, and the layer was put at the interface by hand. The potentials have no explicit long-range electrostatics. PET-MAD's energies favour large dipoles more than r²SCAN's do, so it probably exaggerates differences between layers. The slab's free faces can set its gap. The melt's height is fixed by an assumed volume for each oxide, which the added thickness mostly repeats.", "note": "This is one small glass. Its step scatters from glass to glass by 0.6 to 1.2 V, depending on the layer, so only the mean of many is a prediction. A state's shares are as the DFT code divides it among the atoms, and another division would give other shares.", "zero_of_the_shifts": "The blank only adds HfO₂ to HfO₂, which should shift nothing, yet its vacuum step lies 0.26 ± 0.05 V from that of the stack with no layer, for an unknown cause. So the zero of these shifts is unsure by about that much, and those from the blank were mostly more negative than the measured ones.", "threshold_shift_of_all_cells_V": {"mean": -0.555, "standard_error": 0.072, "cells": 128, "mean_from_the_stack_with_no_layer": -0.291}, "r2SCAN": {"vacuum_step_hafnia_less_silica_eV": -1.56, "slab_gap_eV": 3.825, "highest_filled_state_shares": {"Si": 0.01, "O": 0.93, "Hf": 0.03, "Th": 0.03, "Sr": 0.0}, "lowest_empty_state_shares": {"Si": 0.0, "O": 0.41, "Hf": 0.57, "Th": 0.02, "Sr": 0.0}, "threshold_shift_V": 0.08, "largest_force_left_eV_per_angstrom": 1.486, "dopants": {"Sr": {"effective_coordination_number": 5.3, "oxygen_bond_angstrom": 2.536, "share_of_its_oxygens_on_Si": 0.89, "share_of_its_oxygens_on_Hf": 0.22}, "Th": {"effective_coordination_number": 5.38, "oxygen_bond_angstrom": 2.333, "share_of_its_oxygens_on_Si": 0.55, "share_of_its_oxygens_on_Hf": 0.55}}, "Si_O_Si_bridges": 38, "oxygens_on_one_Si": 21, "O_O_bonds": 0}, "structure_from_the_learned_potentials": {"cell_angstrom": [10.5, 10.5, 30.0], "elements": "Si O Si O O O O O O Si O O Si O O O Si O O O Si O O O Si O O O O O Si O Si Si Si Si Si Si O O O O O Si Si O O O Si O O Si O Si Si O O Si O Si O O O O Si O O O O O Si O O Hf O O O O O O O O Hf Hf O Hf O O Hf O O O O O O O O O Hf Hf Hf Hf Hf Hf Hf O Hf O O O O O Hf Hf Hf Hf O O O Hf O O O Hf O O O Hf O O O O O Hf Hf O O O O Hf O Hf O O O O Th O Th O O Th Sr Th O O Sr O O O O Th Th O O O", "tags": "0010100110000100011111110000010100001110001101101101011001100100011011102112212211121121212121122212121112211112112122112222112222121221121212211111111111111111111111", "positions_angstrom": [[4.132, 8.754, 6.079], [2.688, 8.373, 5.377], [9.325, 10.396, 12.328], [7.721, 10.191, 6.44], [7.443, 7.898, 12.693], [3.812, 10.216, 6.686], [1.936, 1.716, 6.197], [4.12, 2.596, 10.441], [4.249, 8.429, 12.182], [5.612, 3.394, 6.791], [0.353, 2.418, 8.287], [10.269, 0.332, 6.793], [8.254, 7.881, 8.614], [9.481, 2.896, 10.441], [8.756, 3.938, 8.049], [3.432, 5.638, 8.497], [9.342, 2.672, 8.88], [1.65, 2.531, 10.618], [10.286, 9.1, 12.148], [6.225, 1.209, 9.819], [4.911, 8.121, 10.739], [6.523, 3.657, 10.782], [7.646, 2.898, 13.098], [1.78, 6.592, 10.496], [0.407, 1.832, 6.749], [3.043, 1.366, 8.466], [9.001, 9.326, 8.597], [4.945, 4.82, 6.367], [0.233, 7.231, 5.698], [2.454, 3.894, 13.963], [9.237, 6.753, 6.137], [3.674, 7.992, 9.681], [8.638, 3.799, 6.422], [2.546, 6.866, 9.122], [3.883, 5.871, 6.942], [1.753, 7.31, 6.224], [0.853, 4.084, 13.978], [6.529, 4.131, 17.264], [2.7, 0.17, 10.816], [9.83, 2.774, 5.921], [2.514, 5.866, 6.047], [5.71, 3.415, 8.395], [0.396, 3.801, 12.406], [0.223, 2.553, 11.434], [7.04, 8.724, 6.221], [10.247, 6.367, 16.874], [4.257, 1.24, 17.325], [8.46, 1.379, 8.402], [5.662, 2.706, 9.846], [8.238, 10.492, 11.106], [4.424, 7.41, 6.967], [7.278, 6.847, 11.466], [5.634, 8.903, 5.416], [6.75, 4.024, 12.366], [3.209, 9.34, 15.008], [9.16, 6.843, 7.76], [8.917, 5.226, 5.709], [2.858, 1.568, 10.067], [8.107, 7.258, 10.105], [3.354, 1.25, 6.898], [6.888, 8.104, 7.742], [7.65, 5.432, 12.219], [7.098, 3.296, 6.125], [4.581, 2.198, 6.386], [8.854, 0.055, 7.552], [10.398, 1.162, 12.174], [5.979, 0.387, 12.371], [1.863, 7.658, 7.844], [0.34, 5.622, 14.166], [5.721, 6.707, 10.913], [6.628, 0.106, 10.94], [8.114, 7.74, 5.474], [9.145, 1.601, 24.569], [6.257, 1.163, 17.394], [6.098, 3.121, 18.549], [6.336, 1.599, 24.619], [9.146, 5.104, 24.566], [7.498, 8.723, 20.987], [1.406, 3.35, 22.807], [3.902, 8.6, 24.57], [7.909, 4.713, 17.901], [6.366, 2.978, 16.116], [1.184, 3.506, 20.392], [10.44, 10.348, 24.196], [10.341, 5.059, 20.581], [3.41, 6.955, 20.075], [3.896, 1.606, 24.565], [2.617, 3.176, 19.01], [7.774, 1.601, 23.096], [9.602, 8.932, 17.383], [3.937, 6.849, 22.61], [9.308, 0.268, 19.476], [9.152, 8.602, 24.569], [4.414, 8.277, 15.459], [2.174, 8.663, 13.951], [3.893, 5.104, 24.57], [6.335, 5.099, 24.62], [3.931, 3.357, 22.61], [8.777, 2.14, 19.396], [5.19, 6.85, 24.196], [5.451, 7.274, 16.949], [2.525, 5.101, 23.094], [3.114, 1.306, 18.934], [6.718, 6.839, 20.348], [0.327, 6.967, 20.901], [6.656, 3.351, 22.806], [10.443, 6.85, 24.191], [0.066, 2.999, 14.9], [5.002, 8.34, 20.545], [4.733, 1.187, 20.135], [1.615, 10.425, 18.974], [9.182, 3.349, 22.612], [9.68, 5.363, 18.467], [8.503, 8.942, 18.968], [7.773, 5.101, 23.095], [0.539, 0.125, 20.678], [9.185, 10.349, 22.612], [1.087, 5.101, 24.617], [2.187, 8.327, 21.03], [5.863, 10.115, 20.701], [1.086, 1.599, 24.623], [6.342, 8.602, 24.621], [6.66, 10.349, 22.804], [5.186, 3.351, 24.194], [2.472, 5.183, 21.013], [8.846, 6.881, 19.616], [6.661, 6.852, 22.809], [5.193, 10.349, 24.194], [1.41, 10.351, 22.807], [3.936, 10.347, 22.613], [7.292, 4.996, 21.012], [9.186, 6.852, 22.609], [1.311, 6.689, 19.162], [2.529, 8.602, 23.096], [2.522, 1.601, 23.096], [2.217, 1.533, 21.0], [5.048, 5.698, 20.006], [1.412, 6.852, 22.802], [6.74, 7.627, 18.477], [10.436, 3.349, 24.196], [10.306, 3.432, 18.722], [7.778, 8.601, 23.097], [1.093, 8.599, 24.619], [10.233, 8.762, 20.284], [8.235, 4.638, 15.2], [2.311, 9.664, 16.306], [1.212, 8.377, 17.601], [6.712, 10.242, 18.857], [8.498, 2.255, 14.998], [5.484, 5.312, 16.951], [8.258, 1.787, 17.502], [1.943, 8.788, 11.804], [4.317, 2.514, 14.64], [8.934, 6.505, 14.831], [7.306, 1.783, 20.886], [3.674, 7.531, 18.161], [3.237, 4.654, 11.777], [6.001, 9.233, 10.3], [6.988, 7.639, 15.637], [4.054, 0.059, 14.385], [5.288, 4.149, 13.017], [6.202, 9.404, 14.022], [5.506, 3.504, 20.653], [8.585, 0.048, 13.766], [10.319, 2.002, 20.796], [6.685, 0.409, 15.664]]}, "structure_after_r2SCAN": {"cell_angstrom": [10.5, 10.5, 30.0], "elements": "Si O Si O O O O O O Si O O Si O O O Si O O O Si O O O Si O O O O O Si O Si Si Si Si Si Si O O O O O Si Si O O O Si O O Si O Si Si O O Si O Si O O O O Si O O O O O Si O O Hf O O O O O O O O Hf Hf O Hf O O Hf O O O O O O O O O Hf Hf Hf Hf Hf Hf Hf O Hf O O O O O Hf Hf Hf Hf O O O Hf O O O Hf O O O Hf O O O O O Hf Hf O O O O Hf O Hf O O O O Th O Th O O Th Sr Th O O Sr O O O O Th Th O O O", "tags": "0010100110000100011111110000010100001110001101101101011001100100011011102112212211121121212121122212121112211112112122112222112222121221121212211111111111111111111111", "positions_angstrom": [[4.132, 8.754, 6.079], [2.688, 8.373, 5.377], [9.235, 10.524, 12.339], [7.721, 10.191, 6.44], [7.342, 8.059, 12.65], [3.812, 10.216, 6.686], [1.936, 1.716, 6.197], [4.083, 2.583, 10.441], [4.166, 8.566, 12.149], [5.612, 3.394, 6.791], [0.353, 2.418, 8.287], [10.269, 0.332, 6.793], [8.254, 7.881, 8.614], [9.459, 2.931, 10.434], [8.756, 3.938, 8.049], [3.432, 5.638, 8.497], [9.342, 2.672, 8.88], [1.612, 2.515, 10.623], [10.211, 9.249, 12.129], [6.23, 1.28, 9.705], [4.843, 8.235, 10.716], [6.431, 3.738, 10.794], [7.492, 3.158, 13.173], [1.753, 6.599, 10.482], [0.407, 1.832, 6.749], [3.043, 1.366, 8.466], [9.001, 9.326, 8.597], [4.945, 4.82, 6.367], [0.233, 7.231, 5.698], [2.232, 4.442, 14.037], [9.237, 6.753, 6.137], [3.627, 8.038, 9.654], [8.638, 3.799, 6.422], [2.546, 6.866, 9.122], [3.883, 5.871, 6.942], [1.753, 7.31, 6.224], [0.628, 4.423, 13.9], [6.625, 4.62, 16.889], [2.615, 0.154, 10.785], [9.83, 2.774, 5.921], [2.514, 5.866, 6.047], [5.71, 3.415, 8.395], [0.45, 3.929, 12.311], [0.19, 2.626, 11.44], [7.04, 8.724, 6.221], [9.9, 7.024, 16.563], [3.946, 1.85, 17.087], [8.46, 1.379, 8.402], [5.619, 2.751, 9.846], [8.204, 10.602, 11.067], [4.424, 7.41, 6.967], [7.182, 6.979, 11.449], [5.634, 8.903, 5.416], [6.553, 4.175, 12.363], [3.024, 9.922, 14.894], [9.16, 6.843, 7.76], [8.917, 5.226, 5.709], [2.826, 1.558, 10.061], [8.091, 7.287, 10.118], [3.354, 1.25, 6.898], [6.888, 8.104, 7.742], [7.48, 5.589, 12.295], [7.098, 3.296, 6.125], [4.581, 2.198, 6.386], [8.854, 0.055, 7.552], [10.292, 1.316, 12.281], [5.902, 0.596, 12.226], [1.863, 7.658, 7.844], [-0.102, 5.882, 13.902], [5.651, 6.825, 10.878], [6.597, 0.208, 10.852], [8.114, 7.74, 5.474], [8.799, 2.281, 24.342], [5.937, 1.713, 17.284], [5.912, 3.674, 18.262], [5.99, 2.278, 24.392], [8.8, 5.783, 24.339], [7.139, 9.354, 20.784], [1.06, 4.03, 22.58], [3.555, 9.279, 24.343], [7.8, 5.066, 18.081], [6.136, 3.324, 15.904], [0.96, 4.17, 20.153], [10.094, 11.028, 23.968], [10.046, 5.691, 20.382], [3.089, 7.601, 19.832], [3.55, 2.286, 24.338], [2.572, 3.834, 18.907], [7.428, 2.28, 22.869], [9.411, 9.638, 17.296], [3.591, 7.529, 22.383], [8.977, 1.007, 19.302], [8.806, 9.282, 24.342], [4.242, 8.921, 15.428], [2.007, 8.997, 14.01], [3.547, 5.783, 24.343], [5.989, 5.779, 24.393], [3.585, 4.037, 22.383], [8.506, 2.956, 19.193], [4.844, 7.53, 23.969], [5.206, 7.725, 16.809], [2.179, 5.781, 22.867], [2.792, 1.902, 18.701], [6.425, 7.472, 20.122], [-0.013, 7.652, 20.686], [6.31, 4.03, 22.579], [10.097, 7.53, 23.964], [-0.138, 3.343, 14.835], [4.654, 8.974, 20.299], [4.418, 1.777, 19.861], [1.294, 11.013, 18.758], [8.836, 4.029, 22.385], [9.541, 6.039, 18.286], [8.25, 9.644, 18.844], [7.427, 5.78, 22.868], [0.195, 0.816, 20.418], [8.839, 11.028, 22.385], [0.741, 5.781, 24.39], [1.858, 8.936, 20.792], [5.52, 10.724, 20.508], [0.74, 2.279, 24.396], [5.996, 9.282, 24.394], [6.314, 11.029, 22.576], [4.84, 4.03, 23.966], [2.13, 5.911, 20.774], [8.594, 7.547, 19.402], [6.315, 7.531, 22.582], [4.847, 11.028, 23.967], [1.063, 11.03, 22.58], [3.59, 11.027, 22.386], [6.963, 5.663, 20.807], [8.84, 7.532, 22.382], [0.843, 7.379, 18.86], [2.182, 9.281, 22.869], [2.176, 2.281, 22.869], [1.897, 2.194, 20.767], [4.742, 6.348, 19.769], [1.066, 7.532, 22.574], [6.459, 8.239, 18.266], [10.09, 4.029, 23.969], [10.256, 4.121, 18.456], [7.432, 9.28, 22.87], [0.747, 9.279, 24.392], [9.792, 9.48, 20.348], [7.821, 4.88, 15.682], [2.102, 10.454, 16.109], [0.936, 8.895, 17.123], [6.43, 10.822, 18.713], [8.346, 2.415, 15.016], [5.485, 5.782, 16.718], [8.03, 2.33, 17.347], [1.862, 8.815, 11.816], [3.991, 2.963, 14.707], [8.487, 6.683, 14.637], [7.011, 2.513, 20.656], [3.34, 8.014, 17.891], [2.988, 4.652, 11.684], [5.96, 9.315, 10.265], [6.727, 8.007, 15.445], [3.842, 0.546, 14.101], [5.078, 4.366, 12.956], [6.041, 9.777, 13.968], [5.203, 4.132, 20.316], [8.42, 0.146, 13.742], [10.025, 2.738, 20.559], [6.459, 0.793, 15.628]]}, "run_times": ["melt and quench of 2 cells with the learned potential PET-MAD, 64 runs (166 atoms): 2,112 to 5,669 s each on 4 vCPUs (AMD EPYC, Intel Xeon).", "r²SCAN relaxation, 128 runs (166 atoms): 172 to 1,540 s each on 16 vCPUs (AMD EPYC, Intel Xeon).", "HSE06 single point, 4 runs (166 atoms): 456 to 964 s each on 16 vCPUs (AMD EPYC, Intel Xeon)."]}